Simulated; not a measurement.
{"formula": "FePSe", "space_group": "P2_1/c", "property": "orbital make-up of the electronic states", "method": {"name": "r²SCAN, with Löwdin's projections of the states", "program": "our DFT code", "known_error": "In our tests on 61 crystals, our DFT code and VASP agreed within 0.05 eV on a centre and 1 point on a share nine times in ten, but another choice of orbitals often changes a share by 10 to 60% of itself, and typically moves a centre by 0.1 eV, or by 0.3 for an early metal's d and 0.7 for a metal's p."}, "notes": ["Our DFT code projects the states on free atoms' orbitals, made orthogonal by Löwdin's method, and our own script averages over energy, so counts and shares are approximate.", "A shell's centre is the mean energy of the middle 80% of its filled states, over all its element's atoms, and its marks are the means around their 10% and 90% points. Its count includes its share of the bonds, so a formally empty shell has one too.", "Energies are from the valence-band top, and states are counted down to −12 eV, or −17 for P 3p and Se 4p. A shell may have gaps between its marks, so its centre is a mean and needn't be a level. Weight in a distant band can pull a mark far out, and the centre too.", "The shares of the highest filled and the lowest empty state are means over any states that are degenerate with them. Those within 0.3 eV can differ, since a flatter band nearby can outweigh that state.", "The rest of the states lies in shells that aren't named, such as most elements' outer s, or in no orbital, as between the atoms. Most metals' empty p shells aren't projected on, so their neighbours' counts and shares take in part of that weight.", "These states are calculated without spin–orbit coupling, which would split Se 4p.", "The remaining notes are on the crystal's structure and ground state.", "A crystal with this formula and space group has been made, but this one began from another, predicted structure, and needn't have the same arrangement of atoms.", "The gap in r²SCAN is typically 20 to 30% too narrow, by our tests."], "structure": {"cell": {"a": 5.763, "b": 5.688, "c": 5.766, "beta": 112.62}, "sites": [["Fe", "4e", 0.2159, 0.0103, 0.2088], ["P", "4e", 0.1481, 0.1393, 0.8312], ["Se", "4e", 0.3437, 0.6224, 0.1395]], "relaxed_in": "r²SCAN", "starting_structure": "a calculated one from the Open Quantum Materials Database"}, "values": {"filled_shells": {"Fe 3d": {"electrons_per_atom": 7.0, "centre_eV": -1.38, "lower_mark_eV": -4.0, "upper_mark_eV": -0.2}, "P 3p": {"electrons_per_atom": 3.4, "centre_eV": -3.59, "lower_mark_eV": -7.6, "upper_mark_eV": -1.2}, "Se 4p": {"electrons_per_atom": 4.3, "centre_eV": -3.8, "lower_mark_eV": -7.3, "upper_mark_eV": -1.1}}, "shares_within_0.3_eV_of_the_valence_band_top_percent": {"Fe 3d": 85, "Se 4p": 8, "P 3p": 4, "the rest": 3}, "shares_within_0.3_eV_of_the_conduction_band_bottom_percent": {"Fe 3d": 68, "P 3p": 14, "Se 4p": 10, "the rest": 8}, "shares_of_the_highest_filled_state_percent": {"Fe 3d": 79, "Se 4p": 10, "P 3p": 8, "the rest": 3}, "shares_of_the_lowest_empty_state_percent": {"Fe 3d": 69, "P 3p": 13, "Se 4p": 12, "the rest": 6}}, "ground_state": {"method": "r²SCAN", "program": "our DFT code", "energy_above_hull_meV_per_atom": 3, "magnetic_order": "none"}, "run_times": {"this_property": ["Our DFT code, r²SCAN single point with density of states (12 atoms, 5×5×5 k-mesh, 1,210-point k-mesh for the density of states): 35 s on 16 vCPUs (AMD EPYC)."]}}